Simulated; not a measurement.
{"property": "hyperfine couplings of a paramagnetic defect, as ESR and ENDOR would see them", "host": "hexagonal La₂O₃", "formula": "La2O3", "defect": "an interstitial O next to an interstitial O", "symbol": "O_i–O_i", "charge": -1, "spin_S": "1/2", "method": "Every coupling is calculated by DFT, and not measured, in the plane-wave PAW program VASP 6.6.1 (a patched build), with the tensors as in Szász, Hornos, Marsman and Gali (Phys. Rev. B 88, 075202). Each is under its method's name: the screened hybrid HSE06; DD-PBE0, an unscreened hybrid with a share of 1/ε∞ = 0.225 of exact exchange (with ε∞ from r²SCAN in our DFT code); the meta-GGA r²SCAN; or the GGA PBEsol. With less exact exchange a trapped carrier tends to spread further. The cell has 120 sites, on r²SCAN's lattice from our DFT code, with the Γ point alone, a cutoff of 400 eV and the PAW files La_GW and O. The starting structure and the spin came from an earlier search over sites, shapes and spins, in r²SCAN and HSE06 in our DFT code. HSE06 relaxed it at that spin, aiming at forces under 0.05 eV/Å. Each method was then made self-consistent at that one structure and spin, from HSE06's orbitals. The contact term includes VASP's perturbative term for the core's polarisation at O, which VASP finds with a GGA's potential in every method. It leaves out the frozen core's polarisation at La. No quadrupole coupling is given for La, as the field gradient there depends too much on the PAW file or on spin–orbit coupling. The calculation is scalar-relativistic, with no spin–orbit coupling, and so has no g shift and no orbital term. It has no vibrations either. Nuclear spins, moments and abundances are from EasySpin's table, after Stone (IAEA INDC(NDS)-0658 and 0650).", "lab_check": "For nuclei other than transition-metal guests' own, the method passed its check against 73 measured couplings of 45 centres: HSE06's median error in a coupling's size was 7%, with 65 within 30%. DD-PBE0's was 7%, r²SCAN's 10% and PBEsol's 19%. HSE06's median error in 16 measured quadrupole couplings' sizes was 8%, and 58 of 71 centres had the point group of their source's model. Signs weren't checked, and many of the measured values were read from abstracts or from others' tables. Another 8 measured centres have no finished calculation.", "known_error": "In tests in HSE06 on a few centres, the largest coupling of the atom with the most spin changed by up to 7% in a cell twice as large (5 centres, in SiC, AlN, Si₃N₄ and HfO₂), by up to 3% with a higher cutoff and finer grids (9 centres), and by under 1% when relaxed further (10). In the first two of those tests, weaker couplings changed by up to 11% and 6%. All of those were at the Γ point. For five more centres in smaller cells of InGaZnO₄, In₂O₃ and ZnO, three of them at a mean-value point, the higher cutoff and finer grids changed none by over 4%. In narrower gaps the spin reaches further, and the errors are larger: for Se⁺ in Si, in PBEsol, 512 sites on a mesh changed the nearest Si's coupling by about 20%, and a weaker one by over a factor of two. Each PAW file was tested on a few small radicals or free ions, against all-electron X2C in PySCF in the same functional, with the coupling's operator by our own code. Each isotope below has VASP's error in a for the worst test with s-like spin, and for the worst with pure p or d spin, whose a comes from polarisation alone, where there was such a test. Those errors are percentages of the all-electron HSE06 value, and a positive one lies on the side away from zero. With p or d spin, much of r²SCAN's and PBEsol's difference from HSE06 in a is this error in the core's treatment, so b and the atoms' spins compare the functionals more fairly. The field gradients weren't tested in that way. Quadrupole couplings of B, Zn, Ga, Ge and In may be somewhat off. Searching 61 defects again, with three times the random moves, found a lower state at 7 of their 183 stable charges (4%).", "definitions": "Couplings are for H = S·A·I, with the state's whole spin S, and include the sign of the isotope's magnetic moment. The isotropic part a is the contact term. The axial part b is half of the dipolar principal value of largest size, so an axial tensor has a + 2b along its axis and a − b across it. At g = 2, 28.0 MHz splits a line by 1 mT. Vzz is the electric field gradient's principal value of largest size, and η is |Vxx − Vyy|/|Vzz|. In the methods other than HSE06, b and Vzz are from the principal values whose axes lie nearest to HSE06's. An atom's spin is the net spin, in electrons, of all the space that is nearer to it than to any other atom, so a vacancy's is shared among its neighbours. The parts by angular momentum are those within its PAW sphere, which misses much of a diffuse orbital and can take in some of a neighbour's. Places are in Å from the defect's middle. They and the axes are in the Cartesian frame of the primitive cell below. A small v is a vacancy.", "notes": ["In the search this charge was never the lowest, at any Fermi level in the gap, so it would be seen only out of equilibrium, as after light or irradiation.", "A list of an atom's neighbours stops at twelve, so more can lie within its range of lengths."], "structure_in_HSE06": {"in_words": "One O lies between the sites, with 6 O at 2.41 to 2.65 Å and 6 La at 2.53 to 2.72 Å. One O lies 0.75 Å from a 6-fold site of O, with 1 O at 1.44 Å and 4 La at 2.47 to 3.11 Å. Those two atoms are 4.31 Å apart.", "atoms_as_element_x_y_z_spin": ["O 1.31 2.25 2.04 0.76", "O -0.15 -0.80 -0.63 0.00", "O -1.16 -1.45 -1.41 0.00", "O 1.39 -0.03 1.27 0.13", "La -0.57 1.25 0.68 -0.01", "La 1.38 -2.32 0.57 0.01", "O 1.31 4.59 2.91 0.09", "La 1.33 0.00 -2.57 0.00", "O -0.78 3.53 1.11 0.01", "O 3.44 1.07 3.02 0.01", "O 3.41 3.49 1.02 0.00", "O -0.78 1.07 3.14 0.00", "La 3.23 3.35 3.50 -0.01", "La 3.26 1.18 0.56 0.00", "La 1.36 0.05 3.61 0.00", "La -0.62 3.40 3.55 0.00", "La 1.31 4.49 0.49 0.00", "O 1.37 2.27 5.13 0.00", "O 1.29 2.29 -1.06 0.00", "La -2.64 -2.28 0.52 0.00", "O -2.60 0.00 1.15 0.00", "O -0.65 -3.40 1.14 0.00", "O -0.69 1.08 -3.20 0.00", "O 1.26 -2.30 -3.21 0.00", "La -2.73 0.00 -2.64 0.00", "La -0.70 -3.52 -2.68 0.00"]}, "spin_on_all_atoms_by_element": {"HSE06": {"La": -0.01, "O": 1.01}, "DD-PBE0": {"La": -0.01, "O": 1.01}, "r²SCAN": {"La": -0.01, "O": 1.01}, "PBEsol": {"La": 0.0, "O": 1.0}}, "isotopes": {"¹⁷O": {"I": "5/2", "γ/2π_MHz/T": -5.774, "Q_barn": -0.0256, "natural_abundance_percent": 0.038, "tests_on_radicals": {"with s-like spin": {"all_electron_a_in_HSE06_MHz": -275, "VASP's_error_percent": {"HSE06": 3, "r²SCAN": 15, "PBEsol": 6}}, "with pure p spin": {"all_electron_a_in_HSE06_MHz": -58.8, "VASP's_error_percent": {"HSE06": 5, "r²SCAN": 69, "PBEsol": 19}}, "VASP's_error_in_b_in_HSE06_percent": 2}}, "¹³⁹La": {"I": "7/2", "γ/2π_MHz/T": 6.061, "Q_barn": 0.2, "natural_abundance_percent": 99.91, "tests_on_radicals": {"with pure d spin": "none", "with s-like spin": {"all_electron_a_in_HSE06_MHz": 2920, "VASP's_error_percent": {"HSE06": -8, "r²SCAN": -11, "PBEsol": -17}}, "VASP's_error_in_b_in_HSE06_percent": -2}}}, "about_the_shells": "No symmetry was imposed on the runs. The approximate point group has those of the crystal's operations that keep the nearby atoms within 0.07 Å (0.2 Å in a flexible network, if its bonds match), and the main spins and their couplings within 15%, in HSE06 or on a mesh if one was run. Spins and tensors are averaged over it, since the supercell and its k-point often have less symmetry than the defect. Where they split like nuclei by more than that, the group found is too low. A shell is the nuclei of one element that lie about as far from the defect's middle and whose principal values match within about 5% of the largest, by symmetry or by chance. Its values are their mean, and its place, neighbours and axis are those of one of them. Only the defect's own atoms, those with the most spin and the most strongly coupled are given, and none that lies nearly as close to the defect's image in the next cell. The values are for one frozen structure, whose spin can be gathered on fewer atoms than ESR finds. A real centre that hops or tunnels between like distortions shows their average, and one on another of the host's sites may differ.", "approximate_point_group": "C1", "shells": [{"nucleus": "¹⁷O", "count": 1, "role": "the defect's own and the one with the most spin in HSE06", "place_Å": "1.31 2.25 2.04", "neighbours": "6 O at 2.41 to 2.65 Å and 6 La at 2.53 to 2.72 Å", "spin_on_each_atom": {"HSE06": 0.759, "DD-PBE0": 0.749, "r²SCAN": 0.698, "PBEsol": 0.593}, "spin_in_its_sphere_in_HSE06": {"s": 0.011, "p": 0.63}, "isotropic_a_MHz": {"HSE06": -40.8, "DD-PBE0": -38.4, "r²SCAN": -83.3, "PBEsol": -24.5}, "core's_part_of_a_in_HSE06_MHz": 100.0, "axial_b_MHz": {"HSE06": -116, "DD-PBE0": -114, "r²SCAN": -108, "PBEsol": -89.3}, "principal_values_in_HSE06_MHz": [-272, 75.2, 74.1], "axis_of_b_in_HSE06": "-0.11 0.98 0.17", "quadrupole_coupling_eQVzz/h_MHz": {"HSE06": -13.7, "DD-PBE0": -13.6, "r²SCAN": -12.4, "PBEsol": -10.0}, "η_in_HSE06": 0.1}, {"nucleus": "¹⁷O", "count": 1, "role": "the defect's own", "place_Å": "-0.15 -0.80 -0.63", "from_the_nearest_atom_with_the_most_spin_Å": 4.31, "neighbours": "1 O at 1.44 Å and 4 La at 2.47 to 3.11 Å", "spin_on_each_atom": {"HSE06": 0.0, "DD-PBE0": 0.001, "r²SCAN": 0.002, "PBEsol": 0.005}, "spin_in_its_sphere_in_HSE06": {"p": 0.001}, "isotropic_a_MHz": {"HSE06": -0.19, "DD-PBE0": -0.25, "r²SCAN": -0.57, "PBEsol": -1.07}, "core's_part_of_a_in_HSE06_MHz": 0.13, "axial_b_MHz": {"HSE06": 0.17, "DD-PBE0": 0.18, "r²SCAN": 0.28, "PBEsol": 0.52}, "principal_values_in_HSE06_MHz": [-0.5, -0.23, 0.16], "axis_of_b_in_HSE06": "-0.36 -0.64 0.68", "quadrupole_coupling_eQVzz/h_MHz": {"HSE06": -17.9, "DD-PBE0": -17.8, "r²SCAN": -17.7, "PBEsol": -16.8}, "η_in_HSE06": 0.05}, {"nucleus": "¹⁷O", "count": 1, "role": "the defect's own", "place_Å": "-1.16 -1.45 -1.41", "from_the_nearest_atom_with_the_most_spin_Å": 5.64, "neighbours": "1 O at 1.44 Å and 4 La at 2.47 to 3.11 Å", "spin_on_each_atom": {"HSE06": 0.0, "DD-PBE0": 0.0, "r²SCAN": 0.0, "PBEsol": 0.002}, "isotropic_a_MHz": {"HSE06": 0.1, "DD-PBE0": 0.1, "r²SCAN": 0.02, "PBEsol": 0.01}, "core's_part_of_a_in_HSE06_MHz": 0.0, "axial_b_MHz": {"HSE06": -0.11, "DD-PBE0": -0.12, "r²SCAN": -0.23, "PBEsol": -0.53}, "principal_values_in_HSE06_MHz": [0.26, 0.16, -0.12], "axis_of_b_in_HSE06": "0.10 0.72 0.68", "quadrupole_coupling_eQVzz/h_MHz": {"HSE06": -17.9, "DD-PBE0": -17.8, "r²SCAN": -17.7, "PBEsol": -16.9}, "η_in_HSE06": 0.05}, {"nucleus": "¹⁷O", "count": 1, "place_Å": "1.39 -0.03 1.27", "from_the_nearest_atom_with_the_most_spin_Å": 2.41, "neighbours": "4 La at 2.34 to 2.41 Å and 2 O at 2.41 to 2.56 Å", "spin_on_each_atom": {"HSE06": 0.127, "DD-PBE0": 0.131, "r²SCAN": 0.142, "PBEsol": 0.164}, "spin_in_its_sphere_in_HSE06": {"s": 0.004, "p": 0.116}, "isotropic_a_MHz": {"HSE06": -25.6, "DD-PBE0": -24.7, "r²SCAN": -31.2, "PBEsol": -18.0}, "core's_part_of_a_in_HSE06_MHz": 19.1, "axial_b_MHz": {"HSE06": -22.1, "DD-PBE0": -22.6, "r²SCAN": -24.0, "PBEsol": -25.8}, "principal_values_in_HSE06_MHz": [-69.8, -3.62, -3.5], "axis_of_b_in_HSE06": "-0.03 0.94 0.33", "quadrupole_coupling_eQVzz/h_MHz": {"HSE06": -1.22, "DD-PBE0": -1.27, "r²SCAN": -1.32, "PBEsol": -1.68}, "η_in_HSE06": 0.13}, {"nucleus": "¹³⁹La", "count": 1, "place_Å": "1.38 -2.32 0.57", "from_the_nearest_atom_with_the_most_spin_Å": 4.81, "neighbours": "7 O at 2.32 to 2.78 Å", "spin_on_each_atom": {"HSE06": 0.007, "DD-PBE0": 0.007, "r²SCAN": 0.008, "PBEsol": 0.011}, "spin_in_its_sphere_in_HSE06": {"s": 0.001, "p": 0.003, "d": 0.002, "f": 0.001}, "isotropic_a_MHz": {"HSE06": 43.7, "DD-PBE0": 44.9, "r²SCAN": 54.1, "PBEsol": 51.6}, "axial_b_MHz": {"HSE06": 7.27, "DD-PBE0": 7.55, "r²SCAN": 8.86, "PBEsol": 11.9}, "principal_values_in_HSE06_MHz": [58.3, 36.6, 36.4], "axis_of_b_in_HSE06": "0.02 0.95 0.31"}, {"nucleus": "¹⁷O", "count": 1, "place_Å": "1.31 4.59 2.91", "from_the_nearest_atom_with_the_most_spin_Å": 2.49, "neighbours": "4 La at 2.34 to 2.42 Å and 1 O at 2.49 Å", "spin_on_each_atom": {"HSE06": 0.092, "DD-PBE0": 0.095, "r²SCAN": 0.106, "PBEsol": 0.126}, "spin_in_its_sphere_in_HSE06": {"s": 0.003, "p": 0.085}, "isotropic_a_MHz": {"HSE06": -19.4, "DD-PBE0": -18.7, "r²SCAN": -23.5, "PBEsol": -13.6}, "core's_part_of_a_in_HSE06_MHz": 14.0, "axial_b_MHz": {"HSE06": -16.3, "DD-PBE0": -16.7, "r²SCAN": -18.3, "PBEsol": -20.1}, "principal_values_in_HSE06_MHz": [-52.0, -3.15, -3.02], "axis_of_b_in_HSE06": "0.00 0.93 0.37", "quadrupole_coupling_eQVzz/h_MHz": {"HSE06": -0.61, "DD-PBE0": -0.63, "r²SCAN": -0.66, "PBEsol": -0.95}, "η_in_HSE06": 0.32}, {"nucleus": "¹³⁹La", "count": 1, "place_Å": "1.30 6.83 3.57", "from_the_nearest_atom_with_the_most_spin_Å": 4.83, "neighbours": "7 O at 2.34 to 2.75 Å", "spin_on_each_atom": {"HSE06": 0.005, "DD-PBE0": 0.006, "r²SCAN": 0.007, "PBEsol": 0.009}, "spin_in_its_sphere_in_HSE06": {"s": 0.001, "p": 0.002, "d": 0.002, "f": 0.001}, "isotropic_a_MHz": {"HSE06": 34.0, "DD-PBE0": 34.9, "r²SCAN": 41.7, "PBEsol": 36.7}, "axial_b_MHz": {"HSE06": 6.23, "DD-PBE0": 6.48, "r²SCAN": 7.85, "PBEsol": 10.7}, "principal_values_in_HSE06_MHz": [46.5, 27.9, 27.8], "axis_of_b_in_HSE06": "0.00 0.95 0.30"}, {"nucleus": "¹³⁹La", "count": 1, "place_Å": "1.36 0.05 3.61", "from_the_nearest_atom_with_the_most_spin_Å": 2.71, "neighbours": "8 O at 2.34 to 2.87 Å", "spin_on_each_atom": {"HSE06": -0.005, "DD-PBE0": -0.005, "r²SCAN": -0.005, "PBEsol": -0.003}, "spin_in_its_sphere_in_HSE06": {"d": -0.004}, "isotropic_a_MHz": {"HSE06": -20.3, "DD-PBE0": -20.2, "r²SCAN": -18.1, "PBEsol": -17.8}, "axial_b_MHz": {"HSE06": 2.02, "DD-PBE0": 1.99, "r²SCAN": 2.07, "PBEsol": 1.91}, "principal_values_in_HSE06_MHz": [-22.6, -22.1, -16.3], "axis_of_b_in_HSE06": "-0.03 0.97 -0.24"}], "agreement_between_methods": {"about": "Each is against HSE06. The overlap is 1 − Σ|s − s′|/Σ(|s| + |s′|) over all atoms, and is 1 where their spins are the same. The counts and the mean are over the shells above that have a principal value of 5 MHz or more in HSE06, and the mean is of the changes' sizes, in the principal value whose axis lies nearest to that of HSE06's largest. DD-PBE0 has nearly HSE06's share of exact exchange in this host, so their agreement is little test.", "DD-PBE0": {"overlap_of_the_atoms'_spins": 0.99, "shells_with_the_same_sign_of_a": "6 of 6", "same_strongest_shell": true, "mean_change_in_the_largest_principal_value_percent": 1}, "r²SCAN": {"overlap_of_the_atoms'_spins": 0.94, "shells_with_the_same_sign_of_a": "6 of 6", "same_strongest_shell": true, "mean_change_in_the_largest_principal_value_percent": 16}, "PBEsol": {"overlap_of_the_atoms'_spins": 0.84, "shells_with_the_same_sign_of_a": "6 of 6", "same_strongest_shell": true, "mean_change_in_the_largest_principal_value_percent": 16}}, "host_crystal": {"space_group": "P-3m1", "primitive_cell_Å": ["3.9352 0.0000 0.0000", "-1.9676 3.4080 0.0000", "0.0000 0.0000 6.1270"], "supercell_matrix": [[2, 4, 0], [2, -2, 0], [-1, -2, -2]], "nearest_image_Å": 13.6}, "run_times": ["a rough start in PBEsol or PBEsol+U, an HSE06 relaxation, and the couplings in HSE06 and then in the three other methods, in VASP (122 atoms): 13,122 s on 16 vCPUs (Intel Xeon)."]}